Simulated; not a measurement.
{"series": "Responses to fields and strains: AlN with 8 Sc on cation sites, in a cell of 48 formula units, stress-free", "what_changes": "the dopants' arrangement", "about": "These values are gathered from the members' own records, and the series may have further members that aren't given here. A pair of members is compared in the methods that have both. The methods disagree on it if two put it in opposite orders, each by more than any stated margin, and it's otherwise too close to tell if one is within that margin. Signs are counted likewise. A percentage is null where the mean size is within the margin. Agreement between methods doesn't show that they're right.", "quantities": [{"quantity": "the wurtzite phase's static permittivity along c", "methods_and_checks": ["DFT, for one domain at 0 K, from structures that the learned potential PET-MAD proposed. Each functional has its own relaxations. Against measurements, the static permittivity of stress-free cells in r²SCAN+rVV10 had errors of −35 to +15% (9 values) in AlN and its alloys."], "members": [{"member": "in quasi-random arrangement 1", "r²SCAN+rVV10": 10.92, "r²SCAN": 10.94, "PBEsol": 11.66, "LDA": 11.41, "HSE06": 10.86}, {"member": "in quasi-random arrangement 2", "r²SCAN+rVV10": 10.77, "r²SCAN": 10.79, "PBEsol": 11.51, "LDA": 11.26, "HSE06": 10.71}, {"member": "in quasi-random arrangement 3", "r²SCAN+rVV10": 10.69, "r²SCAN": 10.72, "PBEsol": 11.43, "LDA": 11.17, "HSE06": 10.63}, {"member": "in quasi-random arrangement 4", "r²SCAN+rVV10": 10.88, "r²SCAN": 10.89, "PBEsol": 11.62, "LDA": 11.37, "HSE06": 10.81}, {"member": "filling adjacent basal planes in turn", "r²SCAN+rVV10": 10.03, "r²SCAN": 10.07, "PBEsol": 10.8, "LDA": 10.55, "HSE06": 9.96}, {"member": "confined to every second basal plane", "r²SCAN+rVV10": 10.48, "r²SCAN": 10.51, "PBEsol": 11.23, "LDA": 10.98, "HSE06": 10.41}, {"member": "filling whole columns along c", "r²SCAN+rVV10": 10.99, "r²SCAN": 11.03, "PBEsol": 11.7, "LDA": 11.44, "HSE06": 10.93}], "agreement": {"margin": 0.05, "all methods": {"on_each_member's_sign": {"agree": 7, "disagree": 0}, "on_each_pair's_order": {"agree": 19, "disagree": 0, "too_close_to_tell": 2}}, "r²SCAN against r²SCAN+rVV10": {"on_each_member's_sign": {"agree": 7, "disagree": 0}, "on_each_pair's_order": {"agree": 20, "disagree": 0, "too_close_to_tell": 1}, "mean_difference": 0.0271, "mean_absolute_difference_as_percent_of_the_mean_size": 0.3, "mean_absolute_difference_in_changes_between_members_as_percent_of_their_mean_size": 3.5}, "PBEsol against r²SCAN+rVV10": {"on_each_member's_sign": {"agree": 7, "disagree": 0}, "on_each_pair's_order": {"agree": 19, "disagree": 0, "too_close_to_tell": 2}, "mean_difference": 0.741, "mean_absolute_difference_as_percent_of_the_mean_size": 6.9, "mean_absolute_difference_in_changes_between_members_as_percent_of_their_mean_size": 5.1}, "LDA against r²SCAN+rVV10": {"on_each_member's_sign": {"agree": 7, "disagree": 0}, "on_each_pair's_order": {"agree": 19, "disagree": 0, "too_close_to_tell": 2}, "mean_difference": 0.489, "mean_absolute_difference_as_percent_of_the_mean_size": 4.6, "mean_absolute_difference_in_changes_between_members_as_percent_of_their_mean_size": 6.3}, "HSE06 against r²SCAN+rVV10": {"on_each_member's_sign": {"agree": 7, "disagree": 0}, "on_each_pair's_order": {"agree": 20, "disagree": 0, "too_close_to_tell": 1}, "mean_difference": -0.0643, "mean_absolute_difference_as_percent_of_the_mean_size": 0.6, "mean_absolute_difference_in_changes_between_members_as_percent_of_their_mean_size": 1.5}}}, {"quantity": "the wurtzite phase's e33, in C/m²", "methods_and_checks": ["DFT, for one domain at 0 K, from structures that the learned potential PET-MAD proposed. Each functional has its own relaxations. Against measurements, the constants e of stress-free cells in r²SCAN+rVV10 had errors of −13 to +24% (14 values) in AlN and its alloys."], "members": [{"member": "in quasi-random arrangement 1", "r²SCAN+rVV10": 1.99, "r²SCAN": 1.92, "PBEsol": 2.08, "LDA": 2.18, "HSE06": 2.01}, {"member": "in quasi-random arrangement 2", "r²SCAN+rVV10": 1.93, "r²SCAN": 1.87, "PBEsol": 2.02, "LDA": 2.11, "HSE06": 1.95}, {"member": "in quasi-random arrangement 3", "r²SCAN+rVV10": 1.93, "r²SCAN": 1.86, "PBEsol": 2.01, "LDA": 2.1, "HSE06": 1.95}, {"member": "in quasi-random arrangement 4", "r²SCAN+rVV10": 2.01, "r²SCAN": 1.94, "PBEsol": 2.09, "LDA": 2.19, "HSE06": 2.03}, {"member": "filling adjacent basal planes in turn", "r²SCAN+rVV10": 1.55, "r²SCAN": 1.5, "PBEsol": 1.64, "LDA": 1.71, "HSE06": 1.56}, {"member": "confined to every second basal plane", "r²SCAN+rVV10": 1.82, "r²SCAN": 1.76, "PBEsol": 1.9, "LDA": 1.99, "HSE06": 1.84}, {"member": "filling whole columns along c", "r²SCAN+rVV10": 2.0, "r²SCAN": 1.95, "PBEsol": 2.09, "LDA": 2.18, "HSE06": 2.03}], "agreement": {"margin": 0.015, "all methods": {"on_each_member's_sign": {"agree": 7, "disagree": 0}, "on_each_pair's_order": {"agree": 17, "disagree": 0, "too_close_to_tell": 4}}, "r²SCAN against r²SCAN+rVV10": {"on_each_member's_sign": {"agree": 7, "disagree": 0}, "on_each_pair's_order": {"agree": 18, "disagree": 0, "too_close_to_tell": 3}, "mean_difference": -0.0614, "mean_absolute_difference_as_percent_of_the_mean_size": 3.3, "mean_absolute_difference_in_changes_between_members_as_percent_of_their_mean_size": 6.1}, "PBEsol against r²SCAN+rVV10": {"on_each_member's_sign": {"agree": 7, "disagree": 0}, "on_each_pair's_order": {"agree": 17, "disagree": 0, "too_close_to_tell": 4}, "mean_difference": 0.0857, "mean_absolute_difference_as_percent_of_the_mean_size": 4.5, "mean_absolute_difference_in_changes_between_members_as_percent_of_their_mean_size": 3.3}, "LDA against r²SCAN+rVV10": {"on_each_member's_sign": {"agree": 7, "disagree": 0}, "on_each_pair's_order": {"agree": 17, "disagree": 0, "too_close_to_tell": 4}, "mean_difference": 0.176, "mean_absolute_difference_as_percent_of_the_mean_size": 9.3, "mean_absolute_difference_in_changes_between_members_as_percent_of_their_mean_size": 6.7}, "HSE06 against r²SCAN+rVV10": {"on_each_member's_sign": {"agree": 7, "disagree": 0}, "on_each_pair's_order": {"agree": 18, "disagree": 0, "too_close_to_tell": 3}, "mean_difference": 0.02, "mean_absolute_difference_as_percent_of_the_mean_size": 1.1, "mean_absolute_difference_in_changes_between_members_as_percent_of_their_mean_size": 3.3}}}, {"quantity": "the wurtzite phase's d33 with its plane clamped, in pm/V", "methods_and_checks": ["DFT, for one domain at 0 K, from structures that the learned potential PET-MAD proposed. Each functional has its own relaxations. Against measurements, the constants d of stress-free cells in r²SCAN+rVV10 had errors of −22 to +28% (9 values) in AlN and its alloys."], "members": [{"member": "in quasi-random arrangement 1", "r²SCAN+rVV10": 6.98, "r²SCAN": 6.71, "PBEsol": 7.99, "LDA": 8.1, "HSE06": 7.11}, {"member": "in quasi-random arrangement 2", "r²SCAN+rVV10": 6.67, "r²SCAN": 6.42, "PBEsol": 7.64, "LDA": 7.73, "HSE06": 6.81}, {"member": "in quasi-random arrangement 3", "r²SCAN+rVV10": 6.67, "r²SCAN": 6.42, "PBEsol": 7.59, "LDA": 7.68, "HSE06": 6.79}, {"member": "in quasi-random arrangement 4", "r²SCAN+rVV10": 7.24, "r²SCAN": 6.94, "PBEsol": 8.23, "LDA": 8.36, "HSE06": 7.36}, {"member": "filling adjacent basal planes in turn", "r²SCAN+rVV10": 4.88, "r²SCAN": 4.71, "PBEsol": 5.64, "LDA": 5.65, "HSE06": 4.97}, {"member": "confined to every second basal plane", "r²SCAN+rVV10": 6.07, "r²SCAN": 5.85, "PBEsol": 6.96, "LDA": 7.01, "HSE06": 6.2}, {"member": "filling whole columns along c", "r²SCAN+rVV10": 6.7, "r²SCAN": 6.49, "PBEsol": 7.66, "LDA": 7.71, "HSE06": 6.85}], "agreement": {"margin": 0.05, "all methods": {"on_each_member's_sign": {"agree": 7, "disagree": 0}, "on_each_pair's_order": {"agree": 18, "disagree": 0, "too_close_to_tell": 3}}, "r²SCAN against r²SCAN+rVV10": {"on_each_member's_sign": {"agree": 7, "disagree": 0}, "on_each_pair's_order": {"agree": 18, "disagree": 0, "too_close_to_tell": 3}, "mean_difference": -0.239, "mean_absolute_difference_as_percent_of_the_mean_size": 3.7, "mean_absolute_difference_in_changes_between_members_as_percent_of_their_mean_size": 6.0}, "PBEsol against r²SCAN+rVV10": {"on_each_member's_sign": {"agree": 7, "disagree": 0}, "on_each_pair's_order": {"agree": 18, "disagree": 0, "too_close_to_tell": 3}, "mean_difference": 0.929, "mean_absolute_difference_as_percent_of_the_mean_size": 14.4, "mean_absolute_difference_in_changes_between_members_as_percent_of_their_mean_size": 11.2}, "LDA against r²SCAN+rVV10": {"on_each_member's_sign": {"agree": 7, "disagree": 0}, "on_each_pair's_order": {"agree": 18, "disagree": 0, "too_close_to_tell": 3}, "mean_difference": 1.0, "mean_absolute_difference_as_percent_of_the_mean_size": 15.5, "mean_absolute_difference_in_changes_between_members_as_percent_of_their_mean_size": 16.3}, "HSE06 against r²SCAN+rVV10": {"on_each_member's_sign": {"agree": 7, "disagree": 0}, "on_each_pair's_order": {"agree": 18, "disagree": 0, "too_close_to_tell": 3}, "mean_difference": 0.126, "mean_absolute_difference_as_percent_of_the_mean_size": 1.9, "mean_absolute_difference_in_changes_between_members_as_percent_of_their_mean_size": 2.6}}}, {"quantity": "the wurtzite phase's thickness coupling kt², in %", "methods_and_checks": ["DFT, for one domain at 0 K, from structures that the learned potential PET-MAD proposed. Each functional has its own relaxations. Against measurements, the coupling of stress-free cells in r²SCAN+rVV10 had errors of −4 to +94% (7 values) in AlN and its alloys."], "members": [{"member": "in quasi-random arrangement 1", "r²SCAN+rVV10": 12.6, "r²SCAN": 11.8, "PBEsol": 13.8, "LDA": 14.9, "HSE06": 12.9}, {"member": "in quasi-random arrangement 2", "r²SCAN+rVV10": 11.9, "r²SCAN": 11.2, "PBEsol": 13.1, "LDA": 14.1, "HSE06": 12.3}, {"member": "in quasi-random arrangement 3", "r²SCAN+rVV10": 12.0, "r²SCAN": 11.2, "PBEsol": 13.1, "LDA": 14.0, "HSE06": 12.3}, {"member": "in quasi-random arrangement 4", "r²SCAN+rVV10": 13.1, "r²SCAN": 12.3, "PBEsol": 14.3, "LDA": 15.4, "HSE06": 13.5}, {"member": "filling adjacent basal planes in turn", "r²SCAN+rVV10": 7.8, "r²SCAN": 7.3, "PBEsol": 8.8, "LDA": 9.4, "HSE06": 8.1}, {"member": "confined to every second basal plane", "r²SCAN+rVV10": 10.6, "r²SCAN": 9.9, "PBEsol": 11.8, "LDA": 12.5, "HSE06": 11.0}, {"member": "filling whole columns along c", "r²SCAN+rVV10": 12.1, "r²SCAN": 11.4, "PBEsol": 13.4, "LDA": 14.2, "HSE06": 12.5}], "agreement": {"margin": 0.15, "all methods": {"on_each_member's_sign": {"agree": 7, "disagree": 0}, "on_each_pair's_order": {"agree": 18, "disagree": 0, "too_close_to_tell": 3}}, "r²SCAN against r²SCAN+rVV10": {"on_each_member's_sign": {"agree": 7, "disagree": 0}, "on_each_pair's_order": {"agree": 19, "disagree": 0, "too_close_to_tell": 2}, "mean_difference": -0.714, "mean_absolute_difference_as_percent_of_the_mean_size": 6.2, "mean_absolute_difference_in_changes_between_members_as_percent_of_their_mean_size": 6.0}, "PBEsol against r²SCAN+rVV10": {"on_each_member's_sign": {"agree": 7, "disagree": 0}, "on_each_pair's_order": {"agree": 19, "disagree": 0, "too_close_to_tell": 2}, "mean_difference": 1.17, "mean_absolute_difference_as_percent_of_the_mean_size": 10.2, "mean_absolute_difference_in_changes_between_members_as_percent_of_their_mean_size": 5.5}, "LDA against r²SCAN+rVV10": {"on_each_member's_sign": {"agree": 7, "disagree": 0}, "on_each_pair's_order": {"agree": 18, "disagree": 0, "too_close_to_tell": 3}, "mean_difference": 2.06, "mean_absolute_difference_as_percent_of_the_mean_size": 18.0, "mean_absolute_difference_in_changes_between_members_as_percent_of_their_mean_size": 15.4}, "HSE06 against r²SCAN+rVV10": {"on_each_member's_sign": {"agree": 7, "disagree": 0}, "on_each_pair's_order": {"agree": 19, "disagree": 0, "too_close_to_tell": 2}, "mean_difference": 0.357, "mean_absolute_difference_as_percent_of_the_mean_size": 3.1, "mean_absolute_difference_in_changes_between_members_as_percent_of_their_mean_size": 3.0}}}, {"quantity": "the wurtzite phase's C33, in GPa", "methods_and_checks": ["DFT, for one domain at 0 K, from structures that the learned potential PET-MAD proposed. Each functional has its own relaxations. Against measurements, the stiffness of stress-free cells in r²SCAN+rVV10 had errors of −16 to +14% (19 values) in AlN and its alloys."], "members": [{"member": "in quasi-random arrangement 1", "r²SCAN+rVV10": 285.0, "r²SCAN": 287.0, "PBEsol": 260.0, "LDA": 269.0, "HSE06": 283.0}, {"member": "in quasi-random arrangement 2", "r²SCAN+rVV10": 290.0, "r²SCAN": 291.0, "PBEsol": 264.0, "LDA": 274.0, "HSE06": 287.0}, {"member": "in quasi-random arrangement 3", "r²SCAN+rVV10": 289.0, "r²SCAN": 290.0, "PBEsol": 264.0, "LDA": 273.0, "HSE06": 287.0}, {"member": "in quasi-random arrangement 4", "r²SCAN+rVV10": 278.0, "r²SCAN": 280.0, "PBEsol": 254.0, "LDA": 262.0, "HSE06": 276.0}, {"member": "filling adjacent basal planes in turn", "r²SCAN+rVV10": 317.0, "r²SCAN": 318.0, "PBEsol": 291.0, "LDA": 303.0, "HSE06": 315.0}, {"member": "confined to every second basal plane", "r²SCAN+rVV10": 299.0, "r²SCAN": 300.0, "PBEsol": 273.0, "LDA": 284.0, "HSE06": 296.0}, {"member": "filling whole columns along c", "r²SCAN+rVV10": 299.0, "r²SCAN": 300.0, "PBEsol": 272.0, "LDA": 283.0, "HSE06": 296.0}], "agreement": {"margin": 1.5, "all methods": {"on_each_member's_sign": {"agree": 7, "disagree": 0}, "on_each_pair's_order": {"agree": 19, "disagree": 0, "too_close_to_tell": 2}}, "r²SCAN against r²SCAN+rVV10": {"on_each_member's_sign": {"agree": 7, "disagree": 0}, "on_each_pair's_order": {"agree": 19, "disagree": 0, "too_close_to_tell": 2}, "mean_difference": 1.29, "mean_absolute_difference_as_percent_of_the_mean_size": 0.4, "mean_absolute_difference_in_changes_between_members_as_percent_of_their_mean_size": 3.2}, "PBEsol against r²SCAN+rVV10": {"on_each_member's_sign": {"agree": 7, "disagree": 0}, "on_each_pair's_order": {"agree": 19, "disagree": 0, "too_close_to_tell": 2}, "mean_difference": -25.6, "mean_absolute_difference_as_percent_of_the_mean_size": 8.7, "mean_absolute_difference_in_changes_between_members_as_percent_of_their_mean_size": 7.7}, "LDA against r²SCAN+rVV10": {"on_each_member's_sign": {"agree": 7, "disagree": 0}, "on_each_pair's_order": {"agree": 19, "disagree": 0, "too_close_to_tell": 2}, "mean_difference": -15.6, "mean_absolute_difference_as_percent_of_the_mean_size": 5.3, "mean_absolute_difference_in_changes_between_members_as_percent_of_their_mean_size": 5.2}, "HSE06 against r²SCAN+rVV10": {"on_each_member's_sign": {"agree": 7, "disagree": 0}, "on_each_pair's_order": {"agree": 19, "disagree": 0, "too_close_to_tell": 2}, "mean_difference": -2.43, "mean_absolute_difference_as_percent_of_the_mean_size": 0.8, "mean_absolute_difference_in_changes_between_members_as_percent_of_their_mean_size": 3.9}}}]}